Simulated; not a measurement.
{"property": "segregation of a dopant, solute or vacancy to a planar fault", "host": "Ti", "host_structure": "hcp", "fault": "I2 stacking fault on (0 0 0 1)", "guest": "Cr on a site of Ti", "series": ["Guests on sites of Ti at the I2 stacking fault on (0 0 0 1) in hcp Ti"], "definition": "A segregation energy is that of the cell with the guest at a site, less that with it at the reference, 10.5 Å from the fault's middle. A negative one means that the fault binds the guest.", "method": "r²SCAN, with plane waves and PAW, in a fixed periodic cell of 120 sites, in which the faults lie 23 Å apart and the guest 10.2 Å from its images. The learned potential PET-MAD, which knows no charge, relaxed 15 starts, with the guest or its neighbours pushed off each site. r²SCAN relaxed every atom, from each ideal site, keeping each start's symmetry. The plane waves faded out smoothly about a cutoff of 480 eV, with Gaussian smearing of 0.2 eV, and energies are taken to zero width. It was relaxed on 3×3×1 k-points, and its energy is on 6×6×2. The DFT code's search for lower electronic states ran on each final structure, on the coarser mesh, and included magnetic ones. PBEsol and RPBE repeated the main sites as single points on r²SCAN's structures, at 390 and 390 eV. The structures were scaled by 0.989 for PBEsol and 1.011 for RPBE, which brings the pure host to that functional's own volume. There is no spin–orbit coupling, and no vibration or temperature. Neighbours are listed out to 3.51 Å, or to 1.22 times the nearest one's distance if that is more.", "known_errors": "No segregation energy has been checked directly. The changes that they imply in an intrinsic fault's energy missed their check against four measured alloys of Cu and Ag, with 5 to 10% of solute: all fell, as measured, but the median error was 75% (8 mJ/m²), and the three of Cu fell too far. Wider or longer cells, or denser k-meshes, moved the energies of ten substitutional solutes in nonmagnetic elemental metals by 0.005 eV (5%) on average, and at most by 0.02. Larger cells weren't tried in compounds. A search with three times the starts and no symmetry changed one of 13 cases drawn at random, none of them an interstitial, by over 0.01 eV. That was Ni in TiN, by 0.06, which can leave its site in several directions. A metal's expansion is an estimate, corrected by the finer mesh's stress and a guessed stiffness, and can differ by 0.05 Å from its relaxed structure's.", "doubts": ["Some of these results are doubtful; see the notes after them."], "segregation_energy_on_the_site_nearest_the_fault's_middle_eV": {"r2SCAN": -0.088, "PBEsol": -0.006, "RPBE": -0.021}, "agreement": "A method is within 0.01 of zero, so the sign is unsure. They span 0.082, or 214% of their mean size.", "lowest_site_near_the_fault": {"height_ang": -3.51, "segregation_energy_eV": {"r2SCAN": -0.114, "PBEsol": -0.079, "RPBE": -0.074}}, "sites": [{"height_ang": -1.17, "segregation_energy_eV": {"r2SCAN": -0.088, "PBEsol": -0.006, "RPBE": -0.021}, "r2SCAN": {"without_the_guest": {"stacking": "cubic", "neighbours_ang": "3 Ti at 2.888, 3 Ti at 2.895, 6 Ti at 2.936"}, "neighbours_ang": "3 Ti at 2.881, 3 Ti at 2.894, 6 Ti at 2.939", "move_off_the_site_ang": 0.0, "moment_muB": 3.24, "segregation_on_the_coarser_mesh_eV": -0.071}}, {"height_ang": -3.51, "segregation_energy_eV": {"r2SCAN": -0.114, "PBEsol": -0.079, "RPBE": -0.074}, "r2SCAN": {"without_the_guest": {"stacking": "hexagonal", "neighbours_ang": "3 Ti at 2.883, 3 Ti at 2.888, 6 Ti at 2.936"}, "neighbours_ang": "5 Ti at 2.853, 1 Ti at 2.858, 6 Ti at 2.939", "move_off_the_site_ang": 0.01, "moment_muB": 3.21, "segregation_on_the_coarser_mesh_eV": -0.105}}, {"height_ang": -5.84, "segregation_energy_eV": {"r2SCAN": -0.018}, "r2SCAN": {"without_the_guest": {"stacking": "hexagonal", "neighbours_ang": "3 Ti at 2.868, 3 Ti at 2.883, 6 Ti at 2.936"}, "neighbours_ang": "6 Ti at 2.848, 6 Ti at 2.935", "move_off_the_site_ang": 0.01, "moment_muB": 3.17, "segregation_on_the_coarser_mesh_eV": -0.017}}, {"height_ang": -8.16, "segregation_energy_eV": {"r2SCAN": 0.001}, "r2SCAN": {"without_the_guest": {"stacking": "hexagonal", "neighbours_ang": "3 Ti at 2.868, 3 Ti at 2.876, 6 Ti at 2.936"}, "neighbours_ang": "3 Ti at 2.840, 3 Ti at 2.851, 6 Ti at 2.934", "move_off_the_site_ang": 0.0, "moment_muB": 3.16, "segregation_on_the_coarser_mesh_eV": 0.002}}, {"height_ang": -10.48, "role": "the reference", "stands_at_eV": 0.0, "r2SCAN": {"without_the_guest": {"stacking": "hexagonal", "neighbours_ang": "3 Ti at 2.871, 3 Ti at 2.876, 6 Ti at 2.936"}, "neighbours_ang": "6 Ti at 2.846, 6 Ti at 2.932", "move_off_the_site_ang": 0.0, "moment_muB": 3.16}}], "change_in_the_fault's_energy_for_each_percent_of_those_sites_mJ_per_m2": {"about": "It's an estimate for dilute guests spread at random, with no segregation. One part sums the energies on the 6 atomic planes of Ti nearest the fault, and is uncertain by about 0.6, from the reference alone. The other is from the fault's own stress, as each per cent changes the lattice by −0.037%, taken as alike along all axes.", "r2SCAN": -9.7, "its_parts": {"from_the_sites": -9.4, "from_the_lattice": -0.3}}, "relaxation_volume_at_the_reference_from_the_cell's_pressure_r2SCAN_ang3": -2.0, "clean_fault_r2SCAN": {"energy_mJ_per_m2": 343, "expansion_along_the_normal_ang": 0.08, "volume_for_each_site_ang3": 17.38}, "perfect_crystal_r2SCAN": {"space_group": "P6_3/mmc (194)", "unstrained_cell_to_which_the_indices_refer": {"a_ang": 2.936, "b_ang": 2.936, "c_ang": 4.639, "alpha": 90.0, "beta": 90.0, "gamma": 120.0}, "bulk_modulus_at_fixed_shape_and_sites_GPa": 117}, "structures_r2SCAN": {"about": "The atoms are those nearest the guest, in Å from it, with z along the fault's normal.", "cell_ang": [[8.808, -5.085, 0.0], [0.0, 10.17, 0.0], [-1.468, -0.848, 23.278]], "at_a_height_of_-1.17_ang": ["Cr 0.000 0.000 0.000", "Ti -1.448 -0.836 -2.345", "Ti 1.448 -0.835 -2.346", "Ti 0.001 1.672 -2.346", "Ti 0.002 -1.691 2.348", "Ti -1.463 0.847 2.348", "Ti 1.471 0.849 2.348", "Ti 1.468 -2.544 -0.008", "Ti -1.469 2.543 -0.008", "Ti 1.471 2.545 -0.007", "Ti 2.940 0.001 -0.007", "Ti -1.470 -2.546 -0.008", "Ti -2.940 0.000 -0.008", "Ti -2.955 -1.706 2.365", "Ti 0.000 -3.420 -2.355", "Ti -2.962 1.710 -2.355", "Ti 2.963 1.711 -2.354", "Ti 2.961 -1.706 2.366", "Ti 0.003 3.418 2.366", "Ti 0.000 0.000 -4.653", "Ti -1.464 -0.845 4.670", "Ti 1.468 -0.844 4.668", "Ti 0.003 1.694 4.668", "Ti -1.468 -4.216 2.346", "Ti -4.385 0.836 2.346", "Ti 1.475 -4.216 2.346", "Ti -2.914 3.385 2.346", "Ti 2.940 -3.381 -2.331", "Ti 4.397 -0.856 -2.331", "Ti -1.458 4.236 -2.331"], "at_the_reference": ["Cr 0.000 0.000 0.000", "Ti 1.454 -0.840 2.298", "Ti 1.452 -0.839 -2.300", "Ti -0.001 1.680 2.298", "Ti -0.001 1.677 -2.300", "Ti -1.456 -0.840 2.298", "Ti -1.453 -0.839 -2.300", "Ti 1.496 2.521 -0.005", "Ti 2.931 0.035 -0.005", "Ti -1.435 -2.557 -0.005", "Ti 1.435 -2.557 -0.005", "Ti -2.932 0.035 -0.005", "Ti -1.497 2.521 -0.005", "Ti 2.960 1.709 2.330", "Ti -0.001 -3.418 2.331", "Ti -2.961 1.709 2.331", "Ti 2.961 1.709 -2.334", "Ti 0.000 -3.420 -2.334", "Ti -2.962 1.709 -2.334", "Ti -0.001 -0.001 4.597", "Ti 0.000 0.000 -4.610", "Ti -4.396 -0.841 2.314", "Ti -2.926 -3.386 2.314", "Ti 2.925 -3.386 2.314", "Ti 2.925 -3.385 -2.317", "Ti 4.394 -0.842 -2.317", "Ti -1.470 4.226 2.314", "Ti -1.469 4.226 -2.317", "Ti 1.468 4.226 -2.317", "Ti -4.382 -2.530 -0.004"]}, "notes_on_the_results": {"doubts": ["In PBEsol the largest moments at the main sites are 2.24, 2.19 and 2.28 μB, unlike r²SCAN's, so its energies are of another magnetic state.", "r²SCAN gave the host's atoms moments of up to 0.39 μB, though it isn't a magnet. It tends to overstate metals' magnetism."]}, "run_times": ["r²SCAN relaxation of the perfect crystal, in the DFT code (2 atoms): 17 s on 8 vCPUs (AMD EPYC).", "r²SCAN relaxation of a fault, with single points of it and of the perfect crystal, in the DFT code (10 atoms): 127 s on 16 vCPUs (AMD EPYC).", "a search of a guest's sites and forms on the learned potential PET-MAD (120 atoms): 30 s on 16 vCPUs (Intel Xeon).", "r²SCAN runs of the wide cell without a guest, in the DFT code, 2 runs (120 atoms): 141 to 194 s each on 16 vCPUs (AMD EPYC, Intel Xeon).", "r²SCAN relaxation and single point of a guest at one site, in the DFT code (120 atoms): 3,457 s on 32 vCPUs (AMD EPYC 9755).", "r²SCAN relaxation and single point of a guest at one site, in the DFT code, 4 runs (120 atoms): 104 to 150 s each on one H100.", "PBEsol search for the perfect crystal's volume, in the DFT code (2 atoms): 5 s on 8 vCPUs (AMD EPYC).", "PBEsol single points on r²SCAN's structures, in the DFT code, 3 runs (120 atoms): 966 to 1,747 s each on 16 vCPUs (Intel Xeon).", "RPBE search for the perfect crystal's volume, in the DFT code (2 atoms): 7 s on 8 vCPUs (AMD EPYC).", "RPBE single points on r²SCAN's structures, in the DFT code, 3 runs (120 atoms): 1,085 to 1,203 s each on 16 vCPUs (Intel Xeon)."]}